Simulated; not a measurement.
{"formula": "K3BiP2S8", "space_group": "P2_12_12_1", "property": "spin–orbit splittings at the band edges", "method": {"name": "r²SCAN with spin–orbit coupling", "program": "dft", "known_error": "In our tests on 11 semiconductors with no atom heavier than tellurium, r²SCAN's split-off energies were typically 5% under the measured ones (in Carrier and Wei, arXiv:cond-mat/0403409), while its gaps are usually too narrow, and its spin splittings have had only one test against measurement (Sakano et al., arXiv:1205.3005)."}, "notes": ["The bands, and so the gap, were made self-consistent with spin–orbit coupling, with no atom moved.", "Coordinates of k are in the reciprocal axes of the conventional cell.", "The remaining notes are on the crystal's structure and ground state.", "Without spin–orbit coupling, the gap in r²SCAN+rVV10 of a compound of Pb, Bi or Po can be far wider than the real one, as it is in PbTe and Bi₂Te₃.", "With spin–orbit coupling a gap in r²SCAN+rVV10 is usually too narrow, so it needn't be nearer the real one than the gap without."], "caution": "The crystal's structure or ground state is in some doubt; see the notes after the results.", "values": {"r²SCAN_gap_without_the_coupling_eV": 2.25, "r²SCAN_gap_with_the_coupling_eV": 1.79, "valence_top_at": "Γ", "conduction_bottom_at": "near k = (0, 0.17, 0)", "valence_spin_splitting_meV": 0, "valence_spin_splitting_coefficient_α_eV_Å": "under 0.05", "conduction_spin_splitting_meV": 60, "conduction_spin_splitting_coefficient_α_eV_Å": 0.21}, "structure": {"cell": {"a": 6.757, "b": 8.987, "c": 23.757}, "sites": [["K", "4a", 0.0006, 0.0796, 0.2866], ["K", "4a", 0.0074, 0.5334, 0.8104], ["K", "4a", 0.0059, 0.2485, 0.0754], ["Bi", "4a", 0.0563, 0.3565, 0.5517], ["P", "4a", 0.0074, 0.1235, 0.845], ["P", "4a", 0.0284, 0.8463, 0.0934], ["S", "4a", 0.0091, 0.6523, 0.567], ["S", "4a", 0.0204, 0.9027, 0.1742], ["S", "4a", 0.0285, 0.894, 0.834], ["S", "4a", 0.0579, 0.6174, 0.0802], ["S", "4a", 0.2281, 0.4158, 0.445], ["S", "4a", 0.2373, 0.7051, 0.6911], ["S", "4a", 0.2382, 0.0615, 0.5512], ["S", "4a", 0.252, 0.2207, 0.815]], "relaxed_in": "r²SCAN+rVV10", "starting_structure": "a calculated one from the Materials Project"}, "ground_state": {"method": "r²SCAN+rVV10", "program": "dft", "energy_above_hull_meV_per_atom": 0, "magnetic_order": "none"}, "notes_on_the_results": {"notes": ["Without the coupling, neither edge is a threefold level that lies clear of the other bands, so no split-off energy is given.", "Spins at the valence edge: the band's two branches lie within 1 meV of each other. Near Γ they have no splitting that is linear in k, or one with a coefficient under 0.05 eV Å. The fit gives about 0.020, which is too small to be resolved here.", "Spins at the conduction edge: the next level's spin isn't opposed to the edge's. The edge and the nearest level with an opposed spin lie 60 meV apart. The edge lies 0.117 Å⁻¹ from Γ, where time reversal makes them meet, and 15 meV lower than the band there. Near Γ they part by 2αk, with a linear coefficient α of 0.21 eV Å across [0 0 1] and next to nothing along it. The spins turn the opposite way to k as k goes round the point, in Dresselhaus's pattern. Their component along any one axis makes up at most 65% of their squared length, with each direction of k weighted by its splitting squared. But the spin–orbit field that splits the branches keeps less to one axis than the spins do, since they follow it more fully along some axes than along others. The field's share, which is the largest α² over the sum of α² along α's three principal axes, is 52%, and counts as the overall share. Rashba's pattern makes up 0% of the spins' squared length, with the same weights.", "The remaining notes are on the crystal's structure and ground state.", "The ground state's band edges weren't searched for again with spin–orbit coupling, so its gap with that may be too wide."]}, "run_times": {"this_property": ["r²SCAN single point, 2 runs (56 atoms): 15 s (8 k-points) and 42 s (40 k-points) on 16 vCPUs (AMD EPYC).", "r²SCAN single point with band energies, 3 runs (56 atoms, 8 k-points): from 23 s (bands at 6 k-points) to 69 s (bands at 39 k-points) on 16 vCPUs (AMD EPYC), summing to 1.9 min.", "r²SCAN+SOC single point with band energies (56 atoms, 8 k-points, with a search for the band edges over many further k-points): 12 min on 16 vCPUs (AMD EPYC).", "Together these used 4.0 vCPU-hours."]}}